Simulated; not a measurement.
{"formula": "SrCaAg2Zn2", "space_group": "P-3m1", "property": "orbital make-up of the electronic states", "method": {"name": "r²SCAN, with Löwdin's projections of the states", "program": "our DFT code", "known_error": "In our tests on 61 crystals, our DFT code and VASP agreed within 0.05 eV on a centre and 1 point on a share nine times in ten, but another choice of orbitals often changes a share by 10 to 60% of itself, and typically moves a centre by 0.1 eV, or by 0.3 for an early metal's d and 0.7 for a metal's p."}, "notes": ["Our DFT code projects the states on free atoms' orbitals, made orthogonal by Löwdin's method, and our own script averages over energy, so counts and shares are approximate.", "A shell's centre is the mean energy of the middle 80% of its filled states, over all its element's atoms, and its marks are the means around their 10% and 90% points. Its count includes its share of the bonds, so a formally empty shell has one too.", "In our tests against measurement (in arXiv:1505.05245 and arXiv:2007.11150), r²SCAN put the d states of Zn and Cd 1.6 to 3.2 eV too high.", "Energies are from the Fermi level, and states are counted down to −12 eV, or −17 for Zn 3d. A shell may have gaps between its marks, so its centre is a mean and needn't be a level. Weight in a distant band can pull a mark far out, and the centre too.", "Densities of states are of both spins, and are converged to about 5%, except beside narrow peaks and in dips. Those at the Fermi level are averaged over about 0.1 eV, so beside a steep edge they take in its tail.", "The empty d shells of Sr and Ca are projected on for the shares, and not for the counts.", "The d shells of Sr and Ca are wide enough to take in part of the neighbours' states, so their weight at the Fermi level can be too high."], "caution": "Some of these results are doubtful; see the notes after them.", "structure": {"cell": {"a": 4.574, "c": 8.006}, "sites": [["Sr", "1a", 0, 0, 0], ["Ca", "1b", 0, 0, 0.5], ["Ag", "2d", "1/3", "2/3", 0.2785], ["Zn", "2d", "1/3", "2/3", 0.7213]], "relaxed_in": "r²SCAN", "starting_structure": "a calculated one from the Alexandria database"}, "values": {"filled_shells": {"Ag 4d": {"electrons_per_atom": 9.9, "centre_eV": -5.12, "lower_mark_eV": -5.8, "upper_mark_eV": -4.7}, "Zn 3d": {"electrons_per_atom": 10.0, "centre_eV": -7.49, "lower_mark_eV": -7.6, "upper_mark_eV": -7.3}}, "states_at_the_fermi_level_per_eV_per_atom": 0.52, "mean_states_per_eV_per_atom_in_ranges_from_the_fermi_level": {"−1.5 to 0 eV": 0.37, "−0.3 to 0 eV": 0.5, "0 to 0.3 eV": 0.6, "0 to 1.5 eV": 0.59}, "shares_at_the_fermi_level_percent": {"Sr 4d": 22, "Ca 3d": 16, "Ag 4d": 2, "the rest": 60}, "states_at_the_fermi_level_per_eV_per_atom_of_its_element": {"Sr 4d": 0.69, "Ca 3d": 0.51, "Ag 4d": 0.028, "Zn 3d": 0.004}}, "ground_state": {"method": "r²SCAN", "program": "our DFT code", "energy_above_hull_meV_per_atom": 29, "magnetic_order": "none"}, "notes_on_the_results": {"notes": ["Within 1.5 eV of the Fermi level the density of states, per eV and atom and averaged over about 0.1 eV, is highest (0.71) at +0.45 eV. It stays above half of that from −0.62 to +1.48 eV. Within 1.5 eV of the Fermi level it is lowest (0.25) at the lower end of that range.", "The rest of the states lies in shells that aren't named, such as most elements' outer s, or in no orbital, as between the atoms. At the Fermi level it is so large that the named shells are a poor description. Most metals' empty p shells aren't projected on, so their neighbours' counts and shares take in part of that weight."]}, "run_times": {"this_property": ["Our DFT code, r²SCAN single point with density of states, 2 runs (6 atoms, 405 k-points, 2,312-point k-mesh for the density of states): 13 to 14 s each on 16 vCPUs (AMD EPYC).", "Of these, the runs added for the analysis of the shells (methods run: r²SCAN) used 3.5 vCPU-minutes.", "Of these, the runs added for the analysis of the Fermi level (methods run: r²SCAN) used 3.7 vCPU-minutes.", "A calculation may also rest on runs that weren't added for it."]}}